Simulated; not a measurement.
{"formula": "Sr3Y3MgS8", "space_group": "R-3m", "property": "optical response and colour of a metal", "method": {"name": "r²SCAN+rVV10", "program": "dft", "known_error": "In our tests on 21 metals, its reflectance near 633 nm missed the measured one by 4 percentage points in the median, but by 19 to 28 in copper, TiN and AuAl₂, and in an earlier test by 38 in VN."}, "notes": ["The spectrum is that of independent particles, without local fields or spin–orbit coupling. The free electrons' damping isn't calculated, but taken as 0.1 eV. The transitions between bands are smeared by 0.1 eV, and their lifetimes, which would smooth peaks and dips, are left out.", "A reflectance is a flat surface's at normal incidence, and the colour is that of its mirror reflection in daylight. They and ε are means over polarisations. The film is free-standing and has that mean ε, and the sunlight is AM1.5G. The sphere is far smaller than the wavelength, and a value for a range is a mean over photon energy.", "The lowest plasmon is taken as the first energy at which ε₁ rises through zero with an ε₂ under 2, or under 5 if that zero is sharp. The strongest peak of energy loss can lie far higher."], "structure": {"cell": {"a": 7.928, "c": 20.342}, "sites": [["Sr", "9d", 0.5, 0, 0.5], ["Y", "9e", 0.5, 0, 0], ["Mg", "3a", 0, 0, 0], ["S", "6c", 0, 0, 0.2569], ["S", "18h", 0.1627, 0.8373, 0.0729]], "relaxed_in": "r²SCAN+rVV10", "starting_structure": "a calculated one from the Alexandria database"}, "values": {"unscreened_plasma_energy_of_free_electrons_eV": 2.49, "polarisation_of_plasmon_and_onset": "none, as they are those of the mean ε", "lowest_plasmon_eV": 1.1, "interband_onset_eV": null, "width_of_clear_window_above_plasmon_eV": 2.29, "reflectance_percent": {"450 nm": 15, "550 nm": 12, "633 nm": 10, "650 nm": 9}, "permittivity_at_633_nm": {"ε1": 3.6, "ε2": 0.29}, "interband_ε2": {"0.5 eV": 0.4, "0.75 eV": 0.07, "1 eV": 0.03, "1.25 eV": 0.03, "1.5 eV": 0.59, "2 eV": 0.18, "3 eV": 0.25, "5 eV": 4.6}, "colour_CIELAB": {"L*": 41, "a*": -2, "b*": -8, "C*": 8}, "sunlight_absorbed_by_an_opaque_piece_percent": 78, "daylight_through_a_10_nm_film_percent": 94, "width_of_hyperbolic_range_eV": 0.0, "absorption_of_a_small_sphere_in_water_um2_per_um3": {"400 to 700 nm": 1.0, "700 to 1350 nm": 5.6}, "mean_interband_ε2_from_800_to_2500_nm": 0.14}, "ground_state": {"method": "r²SCAN+rVV10", "program": "dft", "energy_above_hull_meV_per_atom": 54, "magnetic_order": "none"}, "notes_on_the_results": {"notes": ["The free electrons' plasma energy is 2.49 eV (2.5 across c and 2.4 along c). With the transitions between bands, the lowest plasmon lies at 1.10 eV, where the mean ε₁ rises through zero and ε₂, with the free electrons' part, is 0.48. By axis, the lowest plasmons are: 1.11 eV across c and 1.09 eV along c.", "Up to 8 eV, the mean ε₂ of the transitions between bands has local peaks of 0.85 at 1.6 eV, 6.1 at 4.5 eV and 8.1 at 7.0 eV. It is already over 1 at 0.3 eV, the lowest energy that is looked at, so no onset is given. But it falls under 1 higher up. Counting only energies below 5 eV, it stays there longest from 0.40 eV, and that stretch ends at 3.39 eV. It stays under 1 from the plasmon up to 3.39 eV, which is a clear window of 2.29 eV.", "Between 0.5 and 5 eV, a small sphere of it in water absorbs with its most prominent peak at 0.87 eV, where its cross-section for each volume is 91 μm² per μm³ and ε is −3.6 + 0.99i for the polarisation that absorbs most. The sphere's plasmon needs ε₁ near −3.5 and a small ε₂.", "From 7.52 eV to 8 eV, the highest that is looked at, ε₁ is negative for one polarisation and positive for another. But to count as hyperbolic it has to be larger in size than ε₂ in both, and no such range is 0.05 eV wide. Within that stretch it comes nearest at 7.68 eV, where ε is −0.70 + 6.6i across c and 0.67 + 6.4i along c.", "The remaining notes are on the crystal's structure and ground state.", "The ground state's Fermi level lies about 0.6 eV above a gap of about 2.0 eV, with 1 electron between them for every 15 atoms."]}, "run_times": {"this_property": ["r²SCAN+rVV10 single point with independent-particle optics (15 atoms, 6×6×6 k-mesh, 196 bands, k·p interpolation between the k-points): 40 s on 16 vCPUs (AMD EPYC)."]}}